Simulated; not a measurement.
{"material": "amorphous SiO₂/largely crystalline HfO₂ with an oxide layer of 75% Zr and 25% Al", "family": "dipole layers between amorphous silica and largely crystalline hafnia", "design": {"dopant": "Zr", "codopant": "Al", "share": 25}, "added_cations_1e14_per_cm2": {"Al": 1.81, "Zr": 5.44}, "method": "Learned potentials made this structure. NEP89 quenched the two films, and PET-MAD relaxed them, and then, with every mass set to 25 u, melted the middle of the stack at 5000 K, held it at 3200 K for 4.5 ps, cooled it to 1400 K in 9 ps and then to 100 K, and relaxed it. r²SCAN at 500 eV (PAW, Γ point, dipole correction) then relaxed it for up to 12 steps, towards 0.12 eV/Å. Atoms tagged 0 stayed where the potentials put them, and those tagged 2 moved as one body. The undoped stacks' and crystalline oxides' values were calculated beforehand in the DFT code, with the same PAW files. A threshold shift is the vacuum step of a blank, which is the same stack with a layer of HfO₂, less this stack's.", "check_against_measurements": "This method missed its check: for six elements, differences between mean shifts were 0.32 V off, where 0.25 was allowed and predicting no change gives 0.44. That supports a large change's direction, and not its size. The other quantities are unchecked. Measured with Al alone, in other stacks: +40 mV for each 10¹⁴/cm² (Suarez-Segovia et al., IEEE Electron Device Letters), and +0.12 V for 0.56 nm of its oxide (Zheng et al., IEEE Transactions on Electron Devices, 2022). No measured shift was compared for Zr.", "limits": "There is no silicon channel, gate metal or fixed charge, and the layer was put at the interface by hand. The potentials have no explicit long-range electrostatics. PET-MAD's energies favour large dipoles more than r²SCAN's do, so it probably exaggerates differences between layers. The slab's free faces can set its gap. The melt's height is fixed by an assumed volume for each oxide, which the added thickness mostly repeats.", "note": "This is one small glass. Its step scatters from glass to glass by 0.6 to 1.2 V, depending on the layer, so only the mean of many is a prediction. A state's shares are as the DFT code divides it among the atoms, and another division would give other shares.", "zero_of_the_shifts": "The blank only adds HfO₂ to HfO₂, which should shift nothing, yet its vacuum step lies 0.26 ± 0.05 V from that of the stack with no layer, for an unknown cause. So the zero of these shifts is unsure by about that much, and those from the blank were mostly more negative than the measured ones. This layer's mean shift is negative from the blank and positive from the stack with no layer, so the calculation doesn't show which way it moves a threshold.", "threshold_shift_of_all_cells_V": {"mean": -0.049, "standard_error": 0.066, "cells": 128, "mean_from_the_stack_with_no_layer": 0.216}, "r2SCAN": {"vacuum_step_hafnia_less_silica_eV": -0.414, "slab_gap_eV": 3.492, "highest_filled_state_shares": {"O": 0.95, "Si": 0.0, "Hf": 0.05, "Zr": 0.0, "Al": 0.0}, "lowest_empty_state_shares": {"O": 0.31, "Si": 0.01, "Hf": 0.15, "Zr": 0.53, "Al": 0.0}, "threshold_shift_V": -1.156, "largest_force_left_eV_per_angstrom": 0.111, "dopants": {"Al": {"effective_coordination_number": 3.85, "oxygen_bond_angstrom": 1.806, "share_of_its_oxygens_on_Si": 0.12, "share_of_its_oxygens_on_Hf": 0.88}, "Zr": {"effective_coordination_number": 5.54, "oxygen_bond_angstrom": 2.1, "share_of_its_oxygens_on_Si": 0.54, "share_of_its_oxygens_on_Hf": 0.46}}, "Si_O_Si_bridges": 41, "oxygens_on_one_Si": 14, "O_O_bonds": 0}, "structure_from_the_learned_potentials": {"cell_angstrom": [10.5, 10.5, 29.0], "elements": "O Si Si O O Si Si O O Si O O O O O O Si Si O O O O O Si O O O O O Si O O Si Si Si O O O O O Si O Si O O Si O Si O O O O O O Si Si Si O Si O Si O O O O O Si Si Si O O O O O O O Hf O O Hf Hf O Hf O Hf O O Hf O O O Hf O O Hf O Hf O O Hf O O O O Hf O O O Hf Hf O O O Hf O Hf O Hf O O O Hf O Hf O Hf O O O Hf O O Hf O O Hf O Hf O O O Hf O O O Zr Zr Zr Al Al O Zr O O O O O O O O O O O Zr O O Zr", "tags": "01110110100100100000110011110000010110001101001101000110001101001101100012212112121121211212222111121122221221122221211121122112121112212211212211111111111111111111111", "positions_angstrom": [[3.617, 1.126, 7.353], [1.423, 1.843, 10.856], [2.867, 0.334, 13.227], [8.048, 0.93, 10.07], [2.63, 7.328, 5.527], [1.527, 4.664, 12.413], [6.944, 1.645, 10.953], [6.095, 4.151, 5.764], [4.912, 5.107, 15.585], [1.507, 3.139, 6.15], [9.418, 0.23, 5.981], [10.382, 6.67, 10.88], [2.141, 4.634, 5.911], [0.182, 6.115, 5.973], [6.173, 2.934, 10.179], [10.441, 2.784, 5.817], [6.279, 2.517, 5.954], [1.749, 6.162, 6.303], [7.219, 9.412, 6.832], [8.988, 1.961, 7.904], [5.812, 0.526, 11.222], [1.135, 3.33, 11.485], [2.459, 2.173, 5.253], [8.832, 9.543, 6.933], [0.25, 5.174, 13.302], [4.177, 10.009, 12.875], [8.046, 7.588, 10.69], [1.127, 8.351, 12.444], [9.32, 8.074, 6.537], [2.61, 7.685, 8.622], [4.846, 8.746, 6.294], [6.202, 2.205, 7.553], [6.778, 5.261, 6.754], [7.692, 7.745, 12.267], [9.443, 6.507, 6.909], [0.134, 1.29, 10.021], [1.854, 0.814, 12.058], [1.699, 2.822, 7.744], [9.465, 6.393, 8.54], [7.808, 2.2, 5.502], [1.301, 7.31, 11.249], [5.751, 3.91, 13.584], [3.26, 8.761, 6.07], [1.922, 8.138, 9.998], [5.09, 1.649, 5.237], [9.194, 1.832, 6.279], [2.722, 1.786, 9.878], [5.352, 9.607, 11.856], [9.324, 9.931, 8.432], [8.398, 4.986, 10.668], [3.969, 6.852, 8.936], [2.619, 8.9, 7.548], [6.53, 4.688, 8.254], [2.003, 9.88, 14.255], [6.471, 1.27, 16.226], [3.077, 2.262, 8.381], [6.088, 8.315, 7.2], [6.265, 6.781, 6.709], [9.032, 6.362, 10.107], [1.351, 8.509, 17.515], [3.602, 1.123, 5.723], [7.603, 2.472, 12.167], [8.343, 5.433, 6.41], [1.749, 6.509, 7.91], [5.766, 6.025, 10.726], [8.173, 5.651, 16.0], [5.746, 3.326, 8.631], [9.329, 0.917, 9.112], [5.207, 7.314, 9.891], [5.972, 8.356, 8.832], [3.092, 10.142, 5.22], [4.138, 3.494, 8.481], [0.326, 2.26, 14.775], [0.226, 7.947, 21.757], [0.275, 9.698, 23.711], [2.571, 6.435, 16.542], [1.641, 9.696, 22.236], [0.042, 10.259, 15.795], [6.108, 10.352, 15.587], [6.89, 2.69, 22.255], [7.902, 6.283, 17.953], [5.478, 0.944, 21.766], [4.505, 6.26, 17.161], [3.052, 10.097, 16.542], [9.481, 4.441, 23.347], [8.674, 4.971, 19.131], [8.333, 9.694, 23.777], [10.313, 4.02, 19.745], [1.77, 1.23, 17.97], [8.001, 4.44, 21.968], [4.452, 2.502, 19.144], [6.889, 6.191, 22.254], [3.076, 9.694, 23.771], [8.335, 6.194, 23.777], [1.64, 2.696, 22.234], [9.595, 10.093, 18.72], [2.589, 9.85, 18.567], [0.968, 4.468, 18.078], [0.222, 7.618, 15.122], [6.893, 9.692, 22.25], [6.328, 6.274, 19.969], [1.37, 10.023, 20.094], [5.519, 2.69, 23.727], [5.474, 4.439, 21.768], [1.639, 6.196, 22.236], [2.756, 7.947, 21.952], [6.776, 2.755, 20.15], [8.004, 7.942, 21.963], [9.48, 7.943, 23.346], [5.618, 4.291, 19.546], [6.328, 4.856, 17.666], [5.475, 7.935, 21.768], [8.334, 2.69, 23.78], [9.482, 0.943, 23.345], [5.52, 6.188, 23.727], [2.507, 8.353, 15.762], [0.224, 4.445, 21.755], [5.321, 8.175, 19.712], [6.699, 9.636, 20.108], [2.703, 3.02, 16.331], [0.277, 2.696, 23.712], [2.624, 3.14, 18.438], [4.369, 10.091, 19.373], [4.223, 4.444, 23.349], [5.519, 9.692, 23.718], [5.877, 1.0, 19.589], [1.338, 6.1, 20.144], [2.758, 0.944, 21.95], [9.7, 2.217, 19.596], [4.223, 7.943, 23.349], [4.579, 7.968, 15.799], [8.999, 7.976, 13.221], [9.74, 8.995, 17.174], [2.754, 4.448, 21.953], [0.276, 6.194, 23.713], [1.329, 6.488, 18.294], [0.229, 0.95, 21.755], [4.224, 0.943, 23.347], [3.815, 4.934, 18.609], [1.661, 2.912, 20.142], [8.006, 0.942, 21.96], [6.8, 4.13, 15.382], [3.077, 2.695, 23.763], [3.077, 6.197, 23.768], [5.459, 2.52, 15.916], [3.9, 3.49, 14.718], [10.468, 9.312, 13.805], [1.695, 1.206, 15.866], [6.19, 8.748, 16.27], [10.42, 0.649, 19.881], [8.364, 4.188, 13.966], [9.079, 2.146, 13.942], [6.681, 1.041, 17.795], [7.779, 2.098, 15.535], [7.361, 6.307, 12.997], [6.635, 8.916, 12.577], [2.717, 4.235, 13.392], [2.134, 5.942, 11.59], [9.34, 0.338, 13.201], [3.54, 7.732, 18.73], [4.702, 8.462, 10.942], [9.836, 7.052, 17.975], [3.2, 1.551, 14.236], [6.831, 4.616, 11.888], [7.948, 8.431, 16.413], [6.075, 7.651, 17.813], [9.339, 6.142, 14.272]]}, "structure_after_r2SCAN": {"cell_angstrom": [10.5, 10.5, 29.0], "elements": "O Si Si O O Si Si O O Si O O O O O O Si Si O O O O O Si O O O O O Si O O Si Si Si O O O O O Si O Si O O Si O Si O O O O O O Si Si Si O Si O Si O O O O O Si Si Si O O O O O O O Hf O O Hf Hf O Hf O Hf O O Hf O O O Hf O O Hf O Hf O O Hf O O O O Hf O O O Hf Hf O O O Hf O Hf O Hf O O O Hf O Hf O Hf O O O Hf O O Hf O O Hf O Hf O O O Hf O O O Zr Zr Zr Al Al O Zr O O O O O O O O O O O Zr O O Zr", "tags": "01110110100100100000110011110000010110001101001101000110001101001101100012212112121121211212222111121122221221122221211121122112121112212211212211111111111111111111111", "positions_angstrom": [[3.617, 1.126, 7.353], [1.387, 1.93, 10.807], [2.83, 0.462, 13.174], [8.039, 0.946, 10.076], [2.63, 7.328, 5.527], [1.456, 4.753, 12.319], [6.93, 1.676, 10.942], [6.095, 4.151, 5.764], [4.84, 5.298, 15.442], [1.507, 3.139, 6.15], [9.418, 0.23, 5.981], [10.345, 6.831, 10.867], [2.141, 4.634, 5.911], [0.182, 6.115, 5.973], [6.174, 2.949, 10.163], [10.441, 2.784, 5.817], [6.279, 2.517, 5.954], [1.749, 6.162, 6.303], [7.219, 9.412, 6.832], [8.988, 1.961, 7.904], [5.776, 0.582, 11.195], [1.079, 3.44, 11.355], [2.459, 2.173, 5.253], [8.832, 9.543, 6.933], [0.188, 5.283, 13.203], [4.105, 10.088, 12.812], [7.996, 7.644, 10.634], [1.147, 8.479, 12.409], [9.32, 8.074, 6.537], [2.61, 7.685, 8.622], [4.846, 8.746, 6.294], [6.202, 2.205, 7.553], [6.778, 5.261, 6.754], [7.651, 7.835, 12.209], [9.443, 6.507, 6.909], [0.12, 1.322, 9.99], [1.782, 0.938, 12.04], [1.699, 2.822, 7.744], [9.465, 6.393, 8.54], [7.808, 2.2, 5.502], [1.282, 7.423, 11.227], [5.691, 4.017, 13.513], [3.26, 8.761, 6.07], [1.912, 8.208, 9.958], [5.09, 1.649, 5.237], [9.194, 1.832, 6.279], [2.715, 1.8, 9.874], [5.292, 9.668, 11.817], [9.324, 9.931, 8.432], [8.428, 5.043, 10.688], [3.969, 6.852, 8.936], [2.619, 8.9, 7.548], [6.53, 4.688, 8.254], [1.935, 10.049, 14.198], [6.387, 1.447, 16.14], [3.077, 2.262, 8.381], [6.088, 8.315, 7.2], [6.265, 6.781, 6.709], [9.02, 6.423, 10.101], [1.232, 8.711, 17.385], [3.602, 1.123, 5.723], [7.568, 2.528, 12.148], [8.343, 5.433, 6.41], [1.749, 6.509, 7.91], [5.766, 6.073, 10.733], [8.123, 5.803, 15.896], [5.746, 3.326, 8.631], [9.314, 0.918, 9.111], [5.192, 7.339, 9.895], [5.972, 8.356, 8.832], [3.092, 10.142, 5.22], [4.138, 3.494, 8.481], [0.286, 2.436, 14.618], [0.018, 8.194, 21.619], [0.066, 9.946, 23.574], [2.489, 6.627, 16.395], [1.432, 9.944, 22.099], [-0.054, 10.446, 15.66], [6.043, 10.549, 15.446], [6.681, 2.937, 22.118], [7.797, 6.51, 17.826], [5.27, 1.192, 21.629], [4.418, 6.458, 17.02], [2.974, 10.29, 16.462], [9.273, 4.688, 23.21], [8.521, 5.219, 19.033], [8.125, 9.941, 23.64], [10.176, 4.27, 19.596], [1.651, 1.445, 17.828], [7.792, 4.687, 21.831], [4.298, 2.734, 19.002], [6.681, 6.438, 22.117], [2.868, 9.942, 23.634], [8.127, 6.441, 23.639], [1.432, 2.943, 22.097], [9.456, 10.317, 18.57], [2.435, 10.057, 18.463], [0.831, 4.689, 17.912], [0.13, 7.795, 15.031], [6.684, 9.939, 22.113], [6.156, 6.502, 19.851], [1.19, 10.278, 19.959], [5.311, 2.937, 23.59], [5.265, 4.687, 21.631], [1.431, 6.444, 22.099], [2.547, 8.194, 21.815], [6.6, 2.99, 20.015], [7.796, 8.189, 21.826], [9.271, 8.19, 23.209], [5.463, 4.524, 19.427], [6.218, 5.085, 17.537], [5.267, 8.183, 21.631], [8.126, 2.937, 23.643], [9.273, 1.191, 23.208], [5.312, 6.436, 23.59], [2.45, 8.548, 15.666], [0.016, 4.692, 21.618], [5.18, 8.412, 19.578], [6.533, 9.868, 19.978], [2.604, 3.215, 16.201], [0.068, 2.943, 23.575], [2.48, 3.366, 18.301], [4.194, 10.313, 19.293], [4.014, 4.691, 23.212], [5.31, 9.94, 23.58], [5.69, 1.234, 19.477], [1.158, 6.315, 19.99], [2.549, 1.192, 21.813], [9.556, 2.467, 19.42], [4.014, 8.19, 23.212], [4.506, 8.169, 15.664], [8.975, 8.106, 13.112], [9.638, 9.193, 17.05], [2.545, 4.696, 21.816], [0.067, 6.441, 23.576], [1.226, 6.692, 18.146], [0.02, 1.197, 21.618], [4.016, 1.19, 23.21], [3.684, 5.161, 18.457], [1.51, 3.155, 19.998], [7.798, 1.19, 21.823], [6.724, 4.306, 15.321], [2.869, 2.942, 23.626], [2.868, 6.444, 23.631], [5.383, 2.71, 15.862], [3.84, 3.644, 14.636], [10.411, 9.466, 13.709], [1.616, 1.387, 15.753], [6.109, 8.948, 16.138], [10.246, 0.898, 19.741], [8.275, 4.305, 13.865], [9.005, 2.263, 13.886], [6.544, 1.187, 17.705], [7.71, 2.268, 15.49], [7.345, 6.417, 12.978], [6.577, 8.984, 12.537], [2.641, 4.291, 13.281], [2.094, 6.036, 11.526], [9.244, 0.462, 13.117], [3.412, 7.963, 18.563], [4.658, 8.514, 10.904], [9.725, 7.256, 17.835], [3.191, 1.678, 14.167], [6.853, 4.677, 11.91], [7.858, 8.606, 16.269], [5.972, 7.872, 17.686], [9.299, 6.282, 14.198]]}, "run_times": ["melt and quench of 2 cells with the learned potential PET-MAD, 64 runs (167 atoms): 2,811 to 7,148 s each on 4 vCPUs (AMD EPYC, Intel Xeon).", "r²SCAN relaxation, 128 runs (167 atoms): 130 to 963 s each on 16 vCPUs (AMD EPYC, Intel Xeon).", "HSE06 single point, 4 runs (167 atoms): 444 to 1,041 s each on 16 vCPUs (AMD EPYC, Intel Xeon)."]}